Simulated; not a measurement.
{"formula": "LaCu2GaSi", "space_group": "P4/nmm", "property": "electron–phonon coupling and superconductivity", "method": {"name": "Harmonic phonons and their coupling to the electrons by linear response in r²SCAN, without spin–orbit coupling, and then the isotropic Eliashberg equations, with an assumed μ* of 0.13, the conventional value (arXiv:cond-mat/9604124), which we take at the phonons' root mean square energy", "program": "dft", "known_error": "In our tests on 39 superconductors it gave 0.3 to 5.5 times the measured transition temperature, and typically 1.3 times, on 20 its λ was typically 1.5 times the value inferred from experiment, and a few metals that hardly superconduct, or don't, got transitions of up to 12 K."}, "notes": ["The mesh of phonons stands for a supercell 12 Å wide. The electrons' smearing of 0.4 eV, with which the phonons were calculated, can hide a weak charge-density wave. For the sums over the Fermi surface, the phonons and their coupling were interpolated onto a much denser mesh.", "Our own script gets the gap at 0 K, which is Δ and not 2Δ, from the isotropic transition by Mitrović's fit, the coherence length from that gap, and the penetration depth from λ and the plasma energy, as means over directions for a crystal without defects."], "caution": "Some of these results are doubtful; see the notes after them.", "values": {"electron_phonon_coupling_lambda": 0.41, "lambda_by_the_element_that_moves": {"La": 0.1, "Cu": 0.15, "Ga": 0.08, "Si": 0.08}, "three_lowest_branches_share_of_lambda_percent": 25, "most_strongly_coupled_share_of_the_zone_that_gives_half_of_lambda_percent": 44, "superconducting_temperature_K": 0.34, "superconducting_temperature_at_other_mu_star_K": {"0.10": 0.76, "0.16": 0.12}, "superconducting_temperature_anisotropic_K": 0.38, "superconducting_temperature_by_mcmillans_formula_K": 0.39, "superconducting_temperature_by_allen_and_dynes_formula_K": 0.4, "superconducting_gap_meV": 0.051, "london_penetration_depth_nm": 46, "coherence_length_nm": 1900, "sommerfeld_coefficient_with_phonon_enhancement_mJ_per_K2_per_mol_of_formula_units": 7.0, "states_of_both_spins_at_fermi_level_per_eV_per_atom": 0.42, "plasma_energy_eV": 5.1, "root_mean_square_fermi_speed_1e6_m_per_s": 0.65, "coupling_weighted_logarithmic_mean_phonon_energy_meV": 15, "coupling_weighted_root_mean_square_phonon_energy_meV": 20, "lambda_times_mean_square_phonon_energy_meV2": 160, "phonon_energy_below_which_half_of_lambda_lies_meV": 14, "highest_phonon_energy_meV": 39}, "structure": {"origin_choice": 2, "cell": {"a": 4.18, "c": 10.073}, "sites": [["La", "2c", 0.25, 0.25, 0.2406], ["Cu", "2a", 0.75, 0.25, 0], ["Cu", "2c", 0.25, 0.25, 0.6377], ["Ga", "2b", 0.75, 0.25, 0.5], ["Si", "2c", 0.25, 0.25, 0.875]], "relaxed_in": "r²SCAN", "starting_structure": "a guess, made by putting other elements into another crystal's structure, and relaxing or resizing it with learned potentials"}, "ground_state": {"method": "r²SCAN", "program": "dft", "energy_above_hull_meV_per_atom": 0, "magnetic_order": "none"}, "notes_on_the_results": {"notes": ["The density of states is averaged over much less than 0.1 eV, and a mean over that range differs from it.", "The anisotropic transition temperature is from equations that let the gap vary over the Fermi surface, and follow the density of states away from the Fermi level. At a quarter of that temperature, the middle 90% of the states at the Fermi level have gaps of 0.047 to 0.067 meV, a spread of 34% of their mean. With a transition under 1 K, that spread is unsure, and isn't among the values.", "With an eighth of the points on the mesh for the Fermi surface, λ comes out within 1%, and the transition within 0.1 K. The full mesh's density of states is within 3% of the converged one. The phonons' own mesh wasn't refined. At q = (0, 0, 0.5), q = (0.5, 0, 0.5) and q = (0.5, 0.5, 0.5) in the reciprocal axes of the cell that is given, where a distortion would double the primitive cell, the phonons are merely interpolated, so an instability there could be missed."]}, "run_times": {"this_property": ["r²SCAN single point, 2 runs (10 atoms): 8 s (64 k-points) and 21 s (486 k-points) on 4 vCPUs (Intel Xeon).", "r²SCAN relaxation (10 atoms, 256 k-points, 2 steps): 8 s on 16 vCPUs (Intel Xeon).", "r²SCAN DFPT electron–phonon coupling with its ground state, Boltzmann resistivity and Eliashberg equations (10 atoms, 216 k-points, 8-point q-mesh, 4,096-point fine k- and q-mesh): 32 min on 60 vCPUs (Intel Xeon).", "Together these used 32 vCPU-hours."]}}